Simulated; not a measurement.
{"subject": "A step of wet etching: the Si–O bond of Si(OSiH₃)₃–OSiH₃, attacked in water by H₂F₃⁻, with 3 further water molecules", "context": "The cluster is a free molecule that stands for one site of SiO₂, with no lattice to hold it. The etchant is met in concentrated HF. Clusters and etchants are crossed systematically, so this needn't be a workable etch, and one step's rate isn't a film's etch rate.", "cluster_smiles": "[SiH3]O[Si:1](O[SiH3])(O[SiH3])[O:2][SiH3]", "etchant_smiles": "[F-:3].F.F", "numbered_atoms": "1 is the centre, 2 leaves it, and 3 or an atom like it attacks. Protons on N, O, S and halogens are free to move, so the names are of the starting forms.", "total_charge": -1, "method": {"search": "A learned potential (OrbMol-v2), with a correction for the solvent that we fitted to DFT, searched at random for the complexes, intermediates and saddles, with protons passing directly or by way of the other molecules. It kept only paths on which the named etchant breaks the named bond, though a water may bind the centre too, and which leave the cluster's other bonds whole. So an attack by another of the molecules, on another bond or on a capping group may be faster. Most of that search ran on a quicker network that we taught to copy the potential, which then refined the lowest. All structures are closed shells, so no path by way of radicals, or of the solid's own electrons and holes, was searched.", "structures_and_vibrations": "B3LYP-D4 in PySCF, in a C-PCM continuum of water with SMD's radii (but at least 2 Å for metals), then converged the lowest candidates, followed each saddle downhill to both its ends by relaxations in short steps, and gave the vibrations, by differences of its forces. Its basis is def2-SVP on H to F, and def2-TZVP on heavier atoms without the main groups' f functions, with diffuse functions on N, chalcogens and halogens. Every structure, vibration and energy here is from DFT or beyond. ", "energies": "Final energies are single points by PySCF, in the def2-TZVPD basis with density fitting, in SMD's continuum of water at 25 °C, with SMD18's radii for Br and I and at least 2 Å for each metal. Elements past Kr have def2's scalar-relativistic core potentials, and there is no other relativity, no spin–orbit coupling and no counterpoise correction. The second continuum is C-PCM, with 1.2 times the van der Waals radii (1.32 Å for H, and at least 2.4 Å for metals) and no surface tensions. The values in a vacuum are on the same structures. There most ions with two or more negative charges don't bind their last electrons, which only the basis holds in. CCSD(T) is a composite estimate of its basis limit in a vacuum, with ωB97M-V's solvation energy added: Hartree–Fock in quadruple zeta, MP2's correlation extrapolated from triple and quadruple zeta (both by PySCF), and Psi4's DLPNO-CCSD(T) less its local MP2 in triple zeta, with its normal cut-offs, but for a tight one on pairs and looser ones on triples. The bases are jun-cc-pV(n+d)Z for H, B to F and Al to Cl, cc-pwCVnZ for the d block, and aug-cc-pwCVnZ less its highest diffuse shell for the heavier p block, with core potentials from Cu on. The d block's outer cores and the heavier p block's d shells are correlated, and other cores are frozen. On 14 small reactions of ours, the local approximation was 0.014 eV (0.6% of their mean size) from canonical CCSD(T) on average, and at most 0.04 eV (3%), and bound every complex a little too weakly.", "charges_and_bond_orders": "Charges, Wiberg's bond orders (both in intrinsic atomic orbitals) and frontier levels are ωB97M-V's in SMD. Atoms are numbered by their lines in that point's own structure, and angles are in degrees.", "free_energies": "A free energy adds to each method's energy the zero-point and thermal terms of a rigid rotor and harmonic oscillator, with Grimme's free-rotor entropy for soft modes, at 1 mol/L. Each state is the lowest arrangement that was found for it, with no symmetry number or entropy of conformers, so values are for one bond. Changes of conformer and of hydrogen bonds, the moves of protons away from an intermediate's centre or within the reactants' and products' complexes, and a metal's uptake of water are all taken to be fast.", "barriers_and_rates": "The barrier is the largest rise in free energy along the path, from the separate reactants, their complex, or any intermediate that is reached before that rise's top. B3LYP-D4, with estimated thermal terms, judges which minima off the path are so reached. But where such a minimum seemed deep enough to raise the barrier, and its way in lay within about 30 kJ/mol of that top, ωB97M-V at 25 °C settles it for all methods. Every method's barrier is along the path that is lowest by ωB97M-V, which needn't be its own lowest. Rates are Eyring's, with no tunnelling or recrossing. The continuum is that of pure water at 25 °C at every temperature, which is a rough stand-in for a hot or concentrated bath, and its own entropy is counted in the energy. Bringing molecules together costs a gas's entropy here, so a barrier from the separate reactants probably grows too fast with temperature, by roughly 15 kJ/mol in 100 K, and these rates give no reliable activation energy."}, "known_errors": "These calculations missed their check against measurements, in every method. On 31 measured rates of molecules in water, ωB97M-V's barriers are 13 kJ/mol (17%) off on average, which is over a hundredfold in rate. It orders 49 of 53 clearly different pairs of molecules' rates rightly, but its differences are about as far off as the measured ones are large. Against 19 etch rates of Si, Ge and their compounds, each taken as one site's barrier, it's 27 kJ/mol (30%) off, and orders only 16 of 21 clear pairs rightly, so it doesn't predict selectivities. Its 22 activation energies are 30 kJ/mol (51%) too low on average. No molecule tested an oxidation, fluoride's attack on Si, or any bond of Si or Ge but Si–O, and nothing tested HfO₂, ZrO₂, a low-k film or any III–V compound but AlN. For Si–O bonds, ωB97M-V's barriers are 13 kJ/mol (19%) too high on average for four methylsiloxanes with H₃O⁺ and OH⁻, but 30 (30%) too low against six etch rates of silica. In our own tests, three new searches in place of the one, with an earlier and less thorough way of following them up, moved 102 barriers by 4 kJ/mol (6%) on average, 13 of them by over 10, and by at most 26. Converging and vibrating the structures again in a triple-zeta basis on every atom moved 21 smaller cases' barriers by 1.2 kJ/mol (1.4%) on average, and by at most 4. The forces leave out the grid's response. Adding it, on a finer grid, moved 34 structures' free energies by 0.3 kJ/mol on average (0.4% of a typical barrier), and by at most 3.", "separate_reactants": {"about": "The zero of every level is the cluster alone at 1 mol/L, and the etchant together with its waters at 1 mol/L, each in the continuum.", "cluster": {"centre": "Si3", "centre's_charge": 1.95, "centre's_neighbours": [{"atoms": "Si3–O8", "group": "O(Si), which leaves", "length_ang": 1.62, "bond_order": 0.73, "charge": -1.02, "hydrogen_bonds_accepted": 0}, {"atoms": "Si3–O2", "group": "O(Si)", "length_ang": 1.618, "bond_order": 0.73, "charge": -1.01, "hydrogen_bonds_accepted": 0, "angle_from_the_leaving_atom": 110}, {"atoms": "Si3–O4", "group": "O(Si)", "length_ang": 1.62, "bond_order": 0.73, "charge": -1.02, "hydrogen_bonds_accepted": 0, "angle_from_the_leaving_atom": 110}, {"atoms": "Si3–O6", "group": "O(Si)", "length_ang": 1.615, "bond_order": 0.74, "charge": -1.01, "hydrogen_bonds_accepted": 0, "angle_from_the_leaving_atom": 110}], "highest_filled_eV": -11.039, "lowest_empty_eV": 0.713, "imaginary_modes_counted_as_real_per_cm": ["9i"]}, "etchant_with_its_waters": {"molecules": "HF₂⁻ + HF + 3 H₂O", "highest_filled_eV": -11.493}}, "mechanism": "associative: the centre takes a new group, and the bond breaks afterwards", "lowest_path_found": [{"point": "the reactants' complex", "molecules": "Si₅H₁₂O₄ + HF₂⁻ + HF + 3 H₂O", "free_energy_at_25_C_kJ_per_mol": {"ωB97M-V": 34.2, "PBE0-D3(BJ)": 40.0, "r²SCAN-D4": 27.6, "LC-ωPBE-D3(BJ)": 41.7, "ωB97M-V in C-PCM": 42.8}, "energy_without_thermal_terms_by_ωB97M-V_kJ_per_mol": -40.3, "centre": "Si3", "centre's_charge": 1.94, "centre's_neighbours": [{"atoms": "Si3–O8", "group": "O(Si), which leaves", "length_ang": 1.626, "bond_order": 0.72, "charge": -1.02, "hydrogen_bonds_accepted": 0}, {"atoms": "Si3–O2", "group": "O(Si)", "length_ang": 1.612, "bond_order": 0.74, "charge": -1.01, "hydrogen_bonds_accepted": 0, "angle_from_the_leaving_atom": 107}, {"atoms": "Si3–O4", "group": "O(Si)", "length_ang": 1.629, "bond_order": 0.71, "charge": -1.0, "hydrogen_bonds_accepted": 1, "angle_from_the_leaving_atom": 109}, {"atoms": "Si3–O6", "group": "O(Si)", "length_ang": 1.611, "bond_order": 0.75, "charge": -1.01, "hydrogen_bonds_accepted": 0, "angle_from_the_leaving_atom": 109}]}, {"point": "saddle 1", "what": "Between the two ends of its descents, Si3–F11 forms.", "unstable_mode_per_cm": "120i", "that_mode_mostly_changes": ["Si3–F11"], "free_energy_at_25_C_kJ_per_mol": {"ωB97M-V": 49.6, "PBE0-D3(BJ)": 61.8, "r²SCAN-D4": 43.8, "LC-ωPBE-D3(BJ)": 62.0, "ωB97M-V in C-PCM": 60.5}, "energy_without_thermal_terms_by_ωB97M-V_kJ_per_mol": -32.2, "centre": "Si3", "centre's_charge": 1.9, "centre's_neighbours": [{"atoms": "Si3–O8", "group": "O(Si), which leaves", "length_ang": 1.644, "bond_order": 0.7, "charge": -1.01, "hydrogen_bonds_accepted": 0}, {"atoms": "Si3–O2", "group": "O(Si)", "length_ang": 1.642, "bond_order": 0.71, "charge": -1.0, "hydrogen_bonds_accepted": 0, "angle_from_the_leaving_atom": 118}, {"atoms": "Si3–O4", "group": "O(Si)", "length_ang": 1.682, "bond_order": 0.63, "charge": -1.03, "hydrogen_bonds_accepted": 0, "angle_from_the_leaving_atom": 99}, {"atoms": "Si3–O6", "group": "O(Si)", "length_ang": 1.638, "bond_order": 0.72, "charge": -1.01, "hydrogen_bonds_accepted": 0, "angle_from_the_leaving_atom": 117}, {"atoms": "Si3–F11", "group": "F", "length_ang": 2.143, "bond_order": 0.22, "charge": -0.61, "hydrogen_bonds_accepted": 2, "angle_from_the_leaving_atom": 81}]}, {"point": "intermediate 1", "what": "an adduct", "molecules": "Si₅H₁₂O₄F⁻ + 2 HF + 3 H₂O", "free_energy_at_25_C_kJ_per_mol": {"ωB97M-V": 36.3, "PBE0-D3(BJ)": 44.3, "r²SCAN-D4": 28.1, "LC-ωPBE-D3(BJ)": 44.7, "ωB97M-V in C-PCM": 45.8}, "energy_without_thermal_terms_by_ωB97M-V_kJ_per_mol": -47.8, "centre": "Si3", "centre's_charge": 1.88, "centre's_neighbours": [{"atoms": "Si3–O8", "group": "O(Si), which leaves", "length_ang": 1.747, "bond_order": 0.54, "charge": -1.0, "hydrogen_bonds_accepted": 1}, {"atoms": "Si3–O2", "group": "O(Si)", "length_ang": 1.661, "bond_order": 0.69, "charge": -1.01, "hydrogen_bonds_accepted": 0, "angle_from_the_leaving_atom": 91}, {"atoms": "Si3–O4", "group": "O(Si)", "length_ang": 1.686, "bond_order": 0.64, "charge": -0.99, "hydrogen_bonds_accepted": 1, "angle_from_the_leaving_atom": 92}, {"atoms": "Si3–O6", "group": "O(Si)", "length_ang": 1.668, "bond_order": 0.67, "charge": -1.0, "hydrogen_bonds_accepted": 0, "angle_from_the_leaving_atom": 91}, {"atoms": "Si3–F10", "group": "F", "length_ang": 1.778, "bond_order": 0.44, "charge": -0.62, "hydrogen_bonds_accepted": 0, "angle_from_the_leaving_atom": 180}]}, {"point": "saddle 2", "what": "Between the two ends of its descents, H32 moves from O14 to O8.", "unstable_mode_per_cm": "385i", "that_mode_mostly_changes": ["O14–H32", "O8–H32"], "free_energy_at_25_C_kJ_per_mol": {"ωB97M-V": 49.4, "PBE0-D3(BJ)": 59.2, "r²SCAN-D4": 42.7, "LC-ωPBE-D3(BJ)": 56.7, "ωB97M-V in C-PCM": 63.9}, "energy_without_thermal_terms_by_ωB97M-V_kJ_per_mol": -34.4, "centre": "Si3", "centre's_charge": 1.9, "centre's_neighbours": [{"atoms": "Si3–O8", "group": "OH(Si), which leaves", "length_ang": 1.869, "bond_order": 0.42, "charge": -0.89, "hydrogen_bonds_accepted": 0}, {"atoms": "Si3–O2", "group": "O(Si)", "length_ang": 1.657, "bond_order": 0.68, "charge": -1.01, "hydrogen_bonds_accepted": 1, "angle_from_the_leaving_atom": 90}, {"atoms": "Si3–O4", "group": "O(Si)", "length_ang": 1.659, "bond_order": 0.69, "charge": -1.0, "hydrogen_bonds_accepted": 1, "angle_from_the_leaving_atom": 88}, {"atoms": "Si3–O6", "group": "O(Si)", "length_ang": 1.654, "bond_order": 0.68, "charge": -1.0, "hydrogen_bonds_accepted": 0, "angle_from_the_leaving_atom": 86}, {"atoms": "Si3–F10", "group": "F", "length_ang": 1.712, "bond_order": 0.5, "charge": -0.62, "hydrogen_bonds_accepted": 0, "angle_from_the_leaving_atom": 178}], "other_changing_bonds": [{"atoms": "O8–H32", "length_ang": 1.16, "bond_order": 0.46}, {"atoms": "O14–H32", "length_ang": 1.263, "bond_order": 0.37}]}, {"point": "intermediate 2", "what": "an adduct", "molecules": "Si₅H₁₃O₄F + HF₂⁻ + 3 H₂O", "free_energy_at_25_C_kJ_per_mol": {"ωB97M-V": 45.3, "PBE0-D3(BJ)": 55.9, "r²SCAN-D4": 41.0, "LC-ωPBE-D3(BJ)": 53.0, "ωB97M-V in C-PCM": 58.7}, "energy_without_thermal_terms_by_ωB97M-V_kJ_per_mol": -39.0, "centre": "Si3", "centre's_charge": 1.9, "centre's_neighbours": [{"atoms": "Si3–O8", "group": "OH(Si), which leaves", "length_ang": 1.861, "bond_order": 0.41, "charge": -0.86, "hydrogen_bonds_accepted": 0}, {"atoms": "Si3–O2", "group": "O(Si)", "length_ang": 1.652, "bond_order": 0.68, "charge": -1.0, "hydrogen_bonds_accepted": 0, "angle_from_the_leaving_atom": 86}, {"atoms": "Si3–O4", "group": "O(Si)", "length_ang": 1.661, "bond_order": 0.68, "charge": -1.0, "hydrogen_bonds_accepted": 1, "angle_from_the_leaving_atom": 89}, {"atoms": "Si3–O6", "group": "O(Si)", "length_ang": 1.649, "bond_order": 0.7, "charge": -1.01, "hydrogen_bonds_accepted": 0, "angle_from_the_leaving_atom": 88}, {"atoms": "Si3–F10", "group": "F", "length_ang": 1.721, "bond_order": 0.49, "charge": -0.61, "hydrogen_bonds_accepted": 0, "angle_from_the_leaving_atom": 178}]}, {"point": "saddle 3", "what": "Between the two ends of its descents, Si3–O8 breaks.", "unstable_mode_per_cm": "109i", "that_mode_mostly_changes": ["Si3–O8"], "free_energy_at_25_C_kJ_per_mol": {"ωB97M-V": 51.3, "PBE0-D3(BJ)": 61.5, "r²SCAN-D4": 51.7, "LC-ωPBE-D3(BJ)": 60.2, "ωB97M-V in C-PCM": 59.1}, "energy_without_thermal_terms_by_ωB97M-V_kJ_per_mol": -27.7, "centre": "Si3", "centre's_charge": 1.94, "centre's_neighbours": [{"atoms": "Si3–O8", "group": "OH(Si), which leaves", "length_ang": 2.268, "bond_order": 0.2, "charge": -0.87, "hydrogen_bonds_accepted": 0}, {"atoms": "Si3–O2", "group": "O(Si)", "length_ang": 1.626, "bond_order": 0.71, "charge": -1.0, "hydrogen_bonds_accepted": 0, "angle_from_the_leaving_atom": 79}, {"atoms": "Si3–O4", "group": "O(Si)", "length_ang": 1.623, "bond_order": 0.73, "charge": -1.01, "hydrogen_bonds_accepted": 0, "angle_from_the_leaving_atom": 82}, {"atoms": "Si3–O6", "group": "O(Si)", "length_ang": 1.628, "bond_order": 0.73, "charge": -1.0, "hydrogen_bonds_accepted": 0, "angle_from_the_leaving_atom": 82}, {"atoms": "Si3–F10", "group": "F", "length_ang": 1.655, "bond_order": 0.56, "charge": -0.6, "hydrogen_bonds_accepted": 0, "angle_from_the_leaving_atom": 178}]}, {"point": "the products' complex", "molecules": "Si₄H₉O₃F + SiH₄O + HF₂⁻ + 3 H₂O", "free_energy_at_25_C_kJ_per_mol": {"ωB97M-V": 33.4, "PBE0-D3(BJ)": 43.2, "r²SCAN-D4": 33.2, "LC-ωPBE-D3(BJ)": 42.6, "ωB97M-V in C-PCM": 46.3}, "energy_without_thermal_terms_by_ωB97M-V_kJ_per_mol": -44.9, "centre": "Si3", "centre's_charge": 2.0, "centre's_neighbours": [{"atoms": "Si3–O8", "group": "OH(Si), which leaves", "length_ang": 3.308, "bond_order": 0, "charge": -0.9, "hydrogen_bonds_accepted": 1}, {"atoms": "Si3–O2", "group": "O(Si)", "length_ang": 1.602, "bond_order": 0.75, "charge": -1.01, "hydrogen_bonds_accepted": 0}, {"atoms": "Si3–O4", "group": "O(Si)", "length_ang": 1.596, "bond_order": 0.76, "charge": -1.01, "hydrogen_bonds_accepted": 0}, {"atoms": "Si3–O6", "group": "O(Si)", "length_ang": 1.616, "bond_order": 0.74, "charge": -1.0, "hydrogen_bonds_accepted": 1}, {"atoms": "Si3–F10", "group": "F", "length_ang": 1.609, "bond_order": 0.63, "charge": -0.58, "hydrogen_bonds_accepted": 0}]}], "barrier": {"at_25_C_kJ_per_mol": {"ωB97M-V": 51.3, "PBE0-D3(BJ)": 61.8, "r²SCAN-D4": 51.7, "LC-ωPBE-D3(BJ)": 62.0, "ωB97M-V in C-PCM": 63.9}, "range_over_the_methods_kJ_per_mol": 12.6, "that_range_as_percent_of_ωB97M-V's_barrier": 25, "by_ωB97M-V_it_runs": "from the separate reactants to saddle 3", "its_parts_by_ωB97M-V_kJ_per_mol": {"energy_in_a_vacuum": -59.2, "the_continuum": 31.5, "zero_point_energy": 12.9, "thermal_enthalpy": -2.7, "minus_T_times_entropy": 68.8}, "the_same_rise_by_the_structures'_B3LYP-D4_kJ_per_mol": 69.7}, "rates": [{"celsius": 25, "barrier_by_ωB97M-V_kJ_per_mol": 51.3, "log10_of_the_rate_per_second_with_1_mol_per_L_of_etchant": {"ωB97M-V": 3.8, "PBE0-D3(BJ)": 2.0, "r²SCAN-D4": 3.7, "LC-ωPBE-D3(BJ)": 1.9, "ωB97M-V in C-PCM": 1.6}, "log10_of_the_dilute_rate_constant_from_the_separate_reactants_by_ωB97M-V_L_per_mol_s": 3.8}, {"celsius": 80, "barrier_by_ωB97M-V_kJ_per_mol": 63.5, "log10_of_the_rate_per_second_with_1_mol_per_L_of_etchant": {"ωB97M-V": 3.5, "PBE0-D3(BJ)": 1.9, "r²SCAN-D4": 3.4, "LC-ωPBE-D3(BJ)": 1.8, "ωB97M-V in C-PCM": 1.5}}], "net_reaction": {"about": "That bond's reaction with the neutral reagent, between separate molecules in the continuum with no explicit water, each at 1 mol/L but for water, which is pure. Against eight measured equilibria, ωB97M-V's net reactions are 28 kJ/mol (109%) too favourable for the four in which HF replaces a borate's OH, and 6 (47%) off on average for the rest. Against the NBS tables (Wagman et al., J. Phys. Chem. Ref. Data 11, Suppl. 2, 1982), ωB97M-V in SMD hydrates a lone HF 14 kJ/mol (43%) too weakly, and a water 4 kJ/mol (16%) too strongly, which by itself makes the side with HF too high.", "smiles": "F + [SiH3]O[Si](O[SiH3])(O[SiH3])O[SiH3] >> F[Si](O[SiH3])(O[SiH3])O[SiH3] + O[SiH3]", "free_energy_at_25_C_kJ_per_mol": {"ωB97M-V": -24.6, "PBE0-D3(BJ)": -21.9, "r²SCAN-D4": -27.3, "LC-ωPBE-D3(BJ)": -19.9, "CCSD(T)": -23.9, "ωB97M-V in C-PCM": -21.8}, "energy_without_thermal_terms_by_ωB97M-V_kJ_per_mol": -20.7}, "other_saddles_or_held_points": {"about": "These are the structures' own B3LYP-D4 energies, with no thermal terms, above the reactants' complex. None is on the paths above.", "list": [{"between": ["the products' complex", "intermediate 1"], "is_a_saddle": true, "energy_kJ_per_mol": 26.7, "changing_bonds_ang": ["Si–O 1.91", "O–H 1.17", "O–H 1.25"]}]}, "starts_in_the_search": 9193, "series": ["Si–OSiH₃, with OH or OSiH₃ on the centre, in which what changes is the number of OSiH₃ groups on the centre", "Si–OSiH₃, with F or OSiH₃ on the centre, in which what changes is the number of OSiH₃ groups on the centre", "Si–OSiH₃, with OSiH₃ or CH₃ on the centre, in which what changes is the number of CH₃ groups on the centre", "Si–OSiH₃, with OSiH₃ or H on the centre, in which what changes is the number of H groups on the centre", "Si(OSiH₃)₃–OSiH₃ with each etchant"], "structures_ang": {"the separate cluster": ["Si -1.192 -1.717 2.276", "O -0.596 -0.362 1.550", "Si -0.119 0.371 0.189", "O 1.457 0.733 0.298", "Si 2.892 0.341 1.013", "O -0.957 1.737 -0.004", "Si -1.911 2.668 -0.976", "O -0.377 -0.610 -1.075", "Si 0.247 -1.410 -2.373", "H -0.313 -2.060 3.416", "H -2.563 -1.438 2.763", "H -1.220 -2.835 1.303", "H 3.979 0.722 0.084", "H 2.938 -1.116 1.281", "H 3.029 1.087 2.286", "H -2.137 1.975 -2.267", "H -3.203 2.896 -0.291", "H -1.230 3.962 -1.209", "H -0.202 -0.740 -3.615", "H 1.728 -1.398 -2.302", "H -0.251 -2.804 -2.345"], "the reactants' complex": ["Si 2.218 0.418 -2.319", "O 1.953 -0.397 -0.913", "Si 1.222 -0.702 0.490", "O -0.233 -1.398 0.264", "Si -0.883 -2.694 -0.548", "O 0.985 0.621 1.378", "Si 1.542 2.052 1.973", "O 2.169 -1.740 1.310", "Si 3.571 -2.600 1.164", "F -3.815 3.003 -0.206", "F -2.004 -0.120 -2.193", "F -0.482 1.443 -1.507", "O -1.627 2.458 0.588", "O -4.065 0.179 -0.461", "O -2.301 0.063 1.691", "H 3.543 -0.036 -2.812", "H 2.276 1.876 -2.086", "H 1.197 0.070 -3.330", "H -2.352 -2.595 -0.453", "H -0.427 -2.696 -1.955", "H -0.422 -3.939 0.114", "H 1.637 3.048 0.882", "H 0.599 2.516 3.014", "H 2.884 1.845 2.569", "H 3.767 -3.349 2.425", "H 3.467 -3.543 0.025", "H 4.710 -1.678 0.940", "H -1.253 0.624 -1.865", "H -1.801 1.638 1.122", "H -2.847 2.800 0.141", "H -1.129 2.117 -0.207", "H -4.164 1.150 -0.435", "H -3.357 0.031 -1.130", "H -3.005 0.004 1.001", "H -1.572 -0.473 1.326"], "saddle 1": ["Si -0.209 2.274 1.775", "O 0.673 2.207 0.383", "Si 1.089 1.062 -0.719", "O 1.954 2.052 -1.769", "Si 2.285 3.652 -1.852", "O 2.283 0.002 -0.353", "Si 2.420 -1.394 0.515", "O -0.071 0.539 -1.760", "Si -0.402 0.845 -3.344", "F -3.210 -1.041 2.357", "F -0.024 -0.181 0.626", "F -1.970 -3.202 -0.817", "O -0.910 -1.598 2.640", "O -2.356 -0.912 -0.265", "O -0.790 -4.052 1.507", "H -0.163 3.698 2.195", "H 0.384 1.458 2.858", "H -1.627 1.904 1.563", "H 1.045 4.469 -1.878", "H 3.118 4.096 -0.704", "H 3.038 3.893 -3.107", "H 1.512 -2.454 0.021", "H 3.818 -1.850 0.305", "H 2.224 -1.177 1.966", "H -1.643 0.108 -3.675", "H -0.617 2.294 -3.575", "H 0.697 0.369 -4.220", "H -2.842 -0.911 0.588", "H -2.197 -1.291 2.528", "H -0.833 -2.529 2.295", "H -0.475 -1.040 1.943", "H -2.151 -2.192 -0.586", "H -1.453 -0.556 -0.029", "H -1.374 -4.696 1.936", "H -1.224 -3.848 0.649"], "intermediate 1": ["Si 0.176 -3.351 0.841", "O -0.009 -1.717 0.884", "Si 0.997 -0.434 0.565", "O 1.228 0.022 -1.041", "Si 2.468 -0.353 -2.079", "O 1.879 0.343 1.749", "Si 3.369 0.134 2.413", "O -0.326 0.690 0.760", "Si -0.249 2.248 1.276", "F 2.348 -1.575 0.373", "F -2.556 -1.552 -1.598", "F -2.279 2.426 -2.217", "O -4.120 1.814 -0.309", "O -1.027 0.420 -2.524", "O -2.742 -0.367 0.427", "H 0.610 -3.821 -0.497", "H 1.137 -3.826 1.866", "H -1.155 -3.936 1.138", "H 3.784 0.023 -1.514", "H 2.464 -1.783 -2.462", "H 2.222 0.459 -3.296", "H 3.488 -1.180 3.091", "H 3.535 1.206 3.425", "H 4.448 0.267 1.404", "H -0.057 2.353 2.744", "H -1.546 2.888 0.942", "H 0.837 3.000 0.596", "H -1.594 -0.349 -2.266", "H -2.661 -1.019 -0.628", "H -4.096 2.492 0.384", "H -3.494 2.133 -0.997", "H -0.240 0.369 -1.926", "H -1.716 1.547 -2.336", "H -1.822 -0.007 0.596", "H -3.300 0.435 0.218"], "saddle 2": ["Si 1.461 2.687 -1.050", "O 0.781 1.209 -1.317", "Si 0.902 -0.301 -0.646", "O -0.492 -1.189 -0.505", "Si -1.292 -2.157 -1.589", "O 2.334 -0.812 0.007", "Si 3.671 -1.625 -0.513", "O 0.551 0.419 1.043", "Si 1.509 0.216 2.402", "F 1.266 -1.010 -2.161", "F -3.986 0.031 -0.681", "F -3.507 -0.012 1.583", "O -2.154 1.952 -1.367", "O -1.526 1.650 1.246", "O -1.577 -1.857 2.078", "H 0.696 3.442 -0.030", "H 2.861 2.523 -0.587", "H 1.438 3.432 -2.329", "H -2.509 -2.645 -0.905", "H -1.672 -1.390 -2.798", "H -0.463 -3.323 -1.976", "H 4.331 -0.898 -1.623", "H 4.595 -1.703 0.642", "H 3.319 -2.995 -0.955", "H 2.815 0.891 2.242", "H 1.690 -1.211 2.737", "H 0.752 0.881 3.490", "H -1.749 1.916 0.311", "H -3.786 -0.010 0.354", "H -1.346 1.547 -1.727", "H -2.806 1.221 -1.300", "H -0.451 0.994 1.156", "H -1.052 -1.652 1.282", "H -2.263 1.023 1.492", "H -2.339 -1.245 1.990"], "intermediate 2": ["Si 3.672 -1.865 0.408", "O 2.381 -0.862 0.622", "Si 1.130 -0.287 -0.292", "O -0.325 -1.086 -0.308", "Si -1.054 -2.040 -1.450", "O 1.217 1.181 -1.039", "Si 1.598 1.714 -2.551", "O 0.581 0.589 1.255", "Si 1.296 0.466 2.773", "F 1.680 -1.122 -1.692", "F -4.337 0.460 -0.352", "F -3.499 0.720 1.780", "O -2.327 1.813 -1.618", "O -1.374 2.034 0.926", "O -1.817 -1.389 2.145", "H 4.370 -1.942 1.713", "H 3.226 -3.221 0.007", "H 4.598 -1.324 -0.615", "H -2.421 -2.317 -0.953", "H -1.139 -1.327 -2.747", "H -0.328 -3.319 -1.624", "H 0.672 1.148 -3.562", "H 1.458 3.189 -2.536", "H 2.993 1.362 -2.906", "H 2.659 1.036 2.756", "H 1.306 -0.930 3.249", "H 0.428 1.288 3.649", "H -1.593 2.018 -0.042", "H -3.974 0.568 0.643", "H -1.856 1.253 -2.252", "H -3.085 1.269 -1.308", "H -0.292 1.235 1.125", "H -1.231 -1.258 1.376", "H -2.156 1.593 1.348", "H -2.458 -0.649 2.074"], "saddle 3": ["Si 3.954 -1.754 0.079", "O 2.580 -0.839 0.104", "Si 1.201 -0.617 -0.731", "O -0.179 -1.211 -0.118", "Si -1.180 -2.507 -0.336", "O 1.078 0.710 -1.665", "Si 1.629 2.274 -1.627", "O 0.927 0.900 0.933", "Si 1.891 0.947 2.284", "F 1.449 -1.732 -1.929", "F -4.052 -0.137 -1.880", "F -4.859 -0.532 0.219", "O -1.910 1.431 -1.812", "O -1.462 1.841 0.870", "O -3.140 0.086 2.140", "H 4.712 -1.499 -1.169", "H 4.761 -1.353 1.252", "H 3.609 -3.192 0.170", "H -2.211 -2.446 0.722", "H -1.818 -2.444 -1.671", "H -0.411 -3.768 -0.212", "H 1.828 2.679 -3.038", "H 0.633 3.168 -1.001", "H 2.917 2.349 -0.903", "H 3.256 1.382 1.913", "H 1.950 -0.373 2.954", "H 1.298 1.935 3.221", "H -1.672 1.728 -0.091", "H -4.455 -0.338 -0.835", "H -2.675 0.809 -1.879", "H -1.126 0.915 -2.057", "H -0.021 1.280 0.964", "H -3.786 -0.180 1.439", "H -2.064 1.212 1.341", "H -2.653 -0.726 2.347"], "the products' complex": ["Si 3.888 -0.474 -1.555", "O 2.242 -0.520 -1.478", "Si 0.720 -0.429 -1.969", "O -0.180 -1.623 -1.414", "Si -0.800 -3.111 -1.082", "O 0.060 1.004 -1.618", "Si 0.380 2.430 -0.817", "O 0.540 0.012 1.304", "Si 1.775 -0.968 1.782", "F 0.721 -0.540 -3.575", "F -3.064 1.356 2.510", "F -3.803 2.312 0.556", "O -1.984 -0.740 1.157", "O -0.479 1.962 3.135", "O -2.860 0.450 -1.210", "H 4.421 -1.607 -0.767", "H 4.313 -0.591 -2.970", "H 4.358 0.809 -0.988", "H -0.475 -3.476 0.313", "H -0.207 -4.101 -2.012", "H -2.266 -3.058 -1.270", "H 0.346 3.511 -1.830", "H 1.717 2.378 -0.191", "H -0.682 2.654 0.181", "H 1.656 -1.311 3.225", "H 1.822 -2.232 1.010", "H 3.030 -0.209 1.575", "H -3.462 1.879 1.487", "H -3.207 1.202 -0.681", "H -2.292 -0.445 0.268", "H -2.393 -0.080 1.761", "H -1.429 1.799 2.948", "H -0.021 1.357 2.516", "H -0.399 -0.340 1.222", "H -1.987 0.741 -1.522"]}, "run_times": ["search by a learned potential (OrbMol-v2) plus a model of solvation (35 atoms): 991 s on 32 vCPUs (AMD EPYC).", "convergence of saddles, with the descents to their ends, by B3LYP-D4 in C-PCM water, in PySCF, 4 runs (35 atoms): 1,235 to 1,438 s each on 16 vCPUs (AMD EPYC, Intel Xeon).", "relaxation of the lowest candidates by B3LYP-D4 in C-PCM water, in PySCF, 4 runs (35 atoms): 896 to 1,472 s each on 16 vCPUs (AMD EPYC, Intel Xeon).", "vibrations by B3LYP-D4 in C-PCM water, in PySCF, 7 runs (35 atoms): 1,008 to 2,096 s each on 32 vCPUs (AMD EPYC).", "def2-TZVPD single points in PySCF, in four functionals in SMD water, and in ωB97M-V also in C-PCM and a vacuum, 8 runs (35 atoms): 1,036 to 1,680 s each on 8 vCPUs (AMD EPYC, Intel Xeon).", "search by a learned potential (OrbMol-v2) plus a model of solvation, 3 runs (14 to 21 atoms): 192 to 416 s each on 16 vCPUs (AMD EPYC).", "relaxation of the lowest candidates by B3LYP-D4 in C-PCM water, in PySCF, 2 runs (17 to 21 atoms): 213 to 409 s each on 8 vCPUs (AMD EPYC).", "vibrations by B3LYP-D4 in C-PCM water, in PySCF, 2 runs (17 to 21 atoms): 227 to 614 s each on 16 vCPUs (AMD EPYC).", "relaxation of the lowest candidates by B3LYP-D4 in C-PCM water, in PySCF, 3 runs (2 to 14 atoms): 12 to 109 s each on 4 vCPUs (AMD EPYC).", "vibrations by B3LYP-D4 in C-PCM water, in PySCF, 3 runs (2 to 14 atoms): 7 to 177 s each on 4 vCPUs (AMD EPYC).", "search by a learned potential (OrbMol-v2) plus a model of solvation, 2 runs (2 to 6 atoms): 11 to 18 s each on 4 vCPUs (AMD EPYC).", "def2-TZVPD single points in PySCF, in four functionals in SMD water, and in ωB97M-V also in C-PCM and a vacuum, 5 runs (2 to 21 atoms): 11 to 406 s each on 4 vCPUs (AMD EPYC)."]}